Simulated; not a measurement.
{"formula": "ScCoCuSi2", "space_group": "I-4m2", "property": "optical response and colour of a metal", "method": {"name": "r²SCAN", "program": "dft", "known_error": "In our tests on 21 metals, its reflectance near 633 nm missed the measured one by 4 percentage points in the median, but by 19 to 28 in copper, TiN and AuAl₂, and in an earlier test by 38 in VN."}, "notes": ["The spectrum is that of independent particles, without local fields or spin–orbit coupling. The free electrons' damping isn't calculated, but taken as 0.1 eV. The transitions between bands are smeared by 0.1 eV, and their lifetimes, which would smooth peaks and dips, are left out.", "A reflectance is a flat surface's at normal incidence, and the colour is that of its mirror reflection in daylight. They and ε are means over polarisations. The film is free-standing and has that mean ε, and the sunlight is AM1.5G. The sphere is far smaller than the wavelength, and a value for a range is a mean over photon energy. The dip is the lowest clear local minimum from 390 to 750 nm, and its place is only rough.", "r²SCAN puts the filled d bands of Cu too high, so any transitions from them begin too low, in a true metal by some tenths of an eV. These are the figures of the magnetic order that is given, and can change much with that order. The plasma energy and colour can be far off if the moments are false.", "The lowest plasmon is taken as the first energy at which ε₁ rises through zero with an ε₂ under 2, or under 5 if that zero is sharp. The strongest peak of energy loss can lie far higher. Over 8 eV ε₁ often grazes zero, so the plasmon can be many eV wide, and another zero could have counted. Its energy hasn't been tested against measurement.", "The remaining notes are on the crystal's structure and ground state.", "r²SCAN puts the magnetic metals Cr, Fe and Co too low in energy beside many of their compounds, so one that has been made can seem unstable, most of all where that element is among its competing phases.", "r²SCAN can give a metal moments that are too large, or that the real one lacks, and can choose the wrong order."], "structure": {"cell": {"a": 3.778, "c": 9.868}, "sites": [["Sc", "2a", 0, 0, 0], ["Co", "2c", 0, 0.5, 0.25], ["Cu", "2d", 0, 0.5, 0.75], ["Si", "4e", 0, 0, 0.3829]], "relaxed_in": "r²SCAN", "starting_structure": "a calculated one from the Alexandria database"}, "values": {"unscreened_plasma_energy_of_free_electrons_eV": 4.33, "least_unscreened_plasma_energy_over_polarisations_eV": 3.99, "polarisation_of_plasmon_and_onset": "along c", "lowest_plasmon_eV": 17.88, "interband_onset_eV": null, "reflectance_percent": {"450 nm": 45, "550 nm": 44, "633 nm": 53, "650 nm": 53}, "permittivity_at_633_nm": {"ε1": -1.4, "ε2": 17}, "dip_in_reflectance": {"wavelength_nm": 520, "reflectance_percent": 43}, "interband_ε2": {"0.5 eV": 37, "0.75 eV": 39, "1 eV": 28, "1.25 eV": 23, "1.5 eV": 19, "2 eV": 16, "3 eV": 14, "5 eV": 9.7}, "plasmonic_quality_−ε1/ε2_at_633_nm": 0.08, "colour_CIELAB": {"L*": 73, "a*": 6, "b*": 2, "C*": 7}, "sunlight_absorbed_by_an_opaque_piece_percent": 46, "daylight_through_a_10_nm_film_percent": 32, "width_of_hyperbolic_range_eV": 0.0, "absorption_of_a_small_sphere_in_water_um2_per_um3": {"400 to 700 nm": 16, "700 to 1350 nm": 6.3}, "mean_interband_ε2_from_800_to_2500_nm": 29}, "ground_state": {"method": "r²SCAN", "program": "dft", "energy_above_hull_meV_per_atom": 60, "magnetic_order": "ferromagnetic"}, "notes_on_the_results": {"notes": ["The free electrons' plasma energy is 4.33 eV (4.0 across c and 4.9 along c). The plasmon is given for light polarised along c, where the crystal conducts best. That polarisation's ε₁ first rises through zero at 1.57 eV, but with an ε₂ of 14 that is too damped to count as a plasmon. The lowest zero that is sharp, or has little loss, is the plasmon at 17.88 eV.", "Up to 8 eV, the mean ε₂ of the transitions between bands has a local peak of 38 at 0.7 eV. For light polarised along c, the ε₂ of the transitions between bands is already over 1 at 0.3 eV, the lowest energy that is looked at, so no onset is given. A clear window, in which it stays under 1 just above the plasmon, is looked for only where the plasmon lies under 5 eV.", "At 633 nm, by axis, ε is −2.5 + 18i across c and 0.80 + 16i along c. Depending on the polarisation, it reflects 54% across c and 49% along c, a contrast of 5 points.", "The absorption of a small sphere of it in water has no strong, clear peak between 0.5 and 5 eV, but rises to 49 μm² per μm³ by 5 eV. The sphere's plasmon needs ε₁ near −3.5 and a small ε₂.", "From 5.14 eV to 5.91 eV, ε₁ is negative for one polarisation and positive for another, and that is the widest of several such stretches. But to count as hyperbolic it has to be larger in size than ε₂ in both, and no such range is 0.05 eV wide. Within that stretch it comes nearest at 5.56 eV, where ε is 1.2 + 8.7i across c and −1.8 + 11i along c."]}, "run_times": {"this_property": ["r²SCAN single point with independent-particle optics (5 atoms, 1,568 k-points, 784-point k-mesh for the optics, 62 bands, k·p interpolation between the k-points, spin-polarised): 91 s on 4 vCPUs (Intel Xeon)."]}}